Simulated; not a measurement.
{"formula": "SiSeS", "space_group": "C2/m", "property": "Bader charges", "method": {"name": "r²SCAN+rVV10, with Bader's analysis of the density", "program": "our DFT code", "known_error": "In our tests on over 100 crystals, our DFT code's and VASP's mean charges of an element differed by 0.01 e in the median, and by about 0.3 e at most, in perchlorates, where our DFT code's match a calculation with all the electrons."}, "notes": ["A Bader charge is not an oxidation state: in a salt it's usually smaller, and in an alloy it also counts how the atoms share the space.", "Our own script averages the atoms' charges, and gives any maximum of the density on a bond between two like atoms of a non-metal or metalloid to those atoms.", "The remaining notes are on the crystal's structure and ground state.", "The gap in r²SCAN+rVV10 is typically 20 to 30% too narrow, by our tests."], "values": {"mean_charges_e": {"Si": 2.49, "Se": -1.14, "S": -1.35}, "mean_basin_volumes_Å3": {"Si": 7.0, "Se": 37.5, "S": 34.4}}, "structure": {"cell": {"a": 11.302, "b": 5.684, "c": 5.684, "beta": 120.36}, "sites": [["Si", "4g", 0, 0.2438, 0], ["Se", "4i", 0.3733, 0, 0.6543], ["S", "4i", 0.1136, 0, 0.9043]], "relaxed_in": "r²SCAN+rVV10", "starting_structure": "a calculated one from the Open Quantum Materials Database"}, "ground_state": {"method": "r²SCAN+rVV10", "program": "our DFT code", "energy_above_hull_meV_per_atom": 15, "magnetic_order": "none"}, "run_times": {"this_property": ["Our DFT code, r²SCAN+rVV10 single point with Bader charges (6 atoms, 245 k-points): 12 s on 4 vCPUs (AMD EPYC)."]}}